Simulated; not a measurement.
{"formula": "NdCuIn", "space_group": "P-62m", "property": "Bader charges", "method": {"name": "r²SCAN, with Bader's analysis of the density", "program": "our DFT code", "known_error": "In our tests on ten compounds of lanthanides with 4f in the core, our DFT code's charge on the lanthanide was 0.03 to 0.08 e higher than VASP's, and no other element's differed by more."}, "notes": ["Sites are numbered by element in the order of the structure's list, and are given only where an element's atoms differ by 0.05 e or more.", "A Bader charge is not an oxidation state: in a salt it's usually smaller, and in an alloy it also counts how the atoms share the space.", "Our own script averages the atoms' charges, and gives any maximum of the density on a bond between two like atoms of a non-metal or metalloid to those atoms.", "Electrons between the atoms, as in an electride, count as an atom's unless the density has a maximum there.", "The remaining notes are on the crystal's structure and ground state.", "Nd is calculated as trivalent, with its 4f electrons held in the core, so their moment and levels are left out. Its PAW file is pslibrary's, regenerated with an added f projector that was set by agreement with VASP."], "values": {"mean_charges_e": {"Nd": 1.37, "Cu": -0.9, "In": -0.47}, "charges_of_unlike_sites_e": {"Cu1": -0.69, "Cu2": -1.01}, "mean_basin_volumes_Å3": {"Nd": 21.5, "Cu": 20.4, "In": 25.4}}, "structure": {"cell": {"a": 7.509, "c": 4.133}, "sites": [["Nd", "3f", 0.4147, 0, 0], ["Cu", "1a", 0, 0, 0], ["Cu", "2d", "1/3", "2/3", 0.5], ["In", "3g", 0.7543, 0, 0.5]], "relaxed_in": "r²SCAN", "starting_structure": "a calculated one from the Materials Project"}, "ground_state": {"method": "r²SCAN", "program": "our DFT code", "energy_above_hull_meV_per_atom": 0, "magnetic_order_without_4f_moments": "none"}, "run_times": {"this_property": ["Our DFT code, r²SCAN single point with Bader charges (9 atoms, 588 k-points): 57 s on 4 vCPUs (AMD EPYC)."]}}